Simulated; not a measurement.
{"material": "Tl on AlSb(001)", "family": "semiconductors under one contact", "design": {"semiconductor": "AlSb", "face": "(001)", "contact": "Tl"}, "name": "Tl on AlSb(001)", "semiconductor": "AlSb", "semiconductor_face": "(001)", "contact": "Tl", "contact_structure": "hcp", "contact_space_group": "P6_3/mmc", "spin": "none, so any magnetic order is left out", "terminating_element": null, "segregated_element": null, "method": "Periodic cells of alternating semiconductor and contact, each with two interfaces and its own orientation of the contact, which takes the strain. The learned potential PET-MAD chose each cell's endings and arrangement. Our DFT code then relaxed all but the semiconductor's middle in r²SCAN (PAW, 480 eV). A barrier joins r²SCAN's Fermi level to the bulk's HSE06 band edges through the electrostatic potential in that middle, with spin–orbit coupling in the valence edge. It and the interface energy are means of the cell's two interfaces. The interface energy is against the bulk semiconductor and the strained contact, whose strain energy is the learned potential's, at the chemical potentials given, which are in the middle of any range that is left free, and against the pure element for any added atoms. That with no reservoir has each cell at the potentials that favour it least, of those that the two crystals allow. A relaxation has settled once its forces are under 0.12 eV/Å and the next step promises under 0.03 eV, or once they are under 0.35 eV/Å and two steps have gained under 0.03 eV.", "check_against_measurements": {"summary": "The calculated electron barriers were compared with 84 published values, for cleanly laid metals and a few silicides on 16 semiconductors, and their difference between two semiconductors under one contact was 0.42 eV off (root mean square), or 0.38 eV without two partly finished cases. Diamond, SiC, GaN and ZnO were then set aside, as their barriers had been 0.6 to 1.2 eV off in separate checks of changing the contact, and on the other eleven it was 0.30 eV off, against 0.58 eV for predicting none, with barriers that were 0.16 eV too low on average, and nearly 0.4 eV on ZnS, ZnTe and CdTe. The difference between two contacts on one III–V crystal was worse than predicting none, and so was that between two nitrides or other such compounds on Si or Ge. On Ge, counting a later comparison, six of the seven contacts that were calculated under 0.35 eV measure 0.49 to 0.60. The ordered alloys, InAs, GaSb, AlSb, AlP, BP, BAs, BeTe, CdSe, the polar faces of CdS, compound contacts on any of these but Si and Ge, hole barriers, interface energies and the effect of changing the face are unchecked.", "properties": {"electron barrier": {"bar": "missed, with an error in a change of 0.42 eV, against a bar of 0.40 and 1.50 for predicting no change, once two partly finished cases are counted", "least_change_taken_as_resolved": "0.45 eV"}}, "failed": {"a barrier's change between two contacts on one III–V crystal": "an error in a change of 0.22 eV, against a bar of 0.40 and 0.17 for predicting no change", "a barrier's change between two nitrides or other such compounds on Si or Ge": "an error in a change of 0.36 eV, against a bar of 0.40 and 0.26 for predicting no change"}}, "notes": ["every interface is clean and at 0 K; the search lets the outer 3 to 4 Å of each crystal mix, which for a reactive metal can take up most or all of the contact, as that may be only 11 Å thick", "the search is short and can miss the lowest arrangement, and the barriers have no image lowering or band bending", "the k-mesh is shifted to leave out the zone's centre, so states at a band's very edge aren't sampled; a negative barrier means that the Fermi level lies in the band, and its size is rough", "VASP supplied the band edges' small steps from the k-mesh to the true extrema, and the spin–orbit shift"], "caution": "Some of these results are doubtful; see the notes after them.", "electron_barrier_eV": 1.16, "hole_barrier_eV": 0.41, "hse06_band_gap_eV": 1.57, "interface_energy_J_per_m2": 0.5, "interface_energy_with_no_reservoir_J_per_m2": 0.64, "values_are": "means over the cells", "cells_without_a_result": 0, "barrier_standard_error_eV": 0.1, "barrier_standard_error_is": "from the 0.14 eV by which such a contact's cells usually scatter", "chemical_potentials_against_the_elements_eV": {"Al": -0.27, "Sb": -0.27, "Tl": 0.0}, "cells": [{"contact_face": "(0001)", "contact_strains_percent": [1.0, -2.9], "area_angstrom2": 95.5, "formula": "Al40Sb45Tl46", "electron_barrier_eV": 1.16, "hole_barrier_eV": 0.41, "interface_energy_J_per_m2": 0.53, "k_mesh": [4, 2, 1], "largest_force_eV_per_angstrom": 0.058, "relaxation_settled": true, "thickest_mixed_layer_angstrom": 0.0, "contact_atoms": 46, "contact_atoms_over_3.6_angstrom_from_the_semiconductors": 32, "structure_from_the_learned_potential": {"lattice_angstrom": [[4.37, 4.37, 0.0], [-13.11, 8.74, 0.0], [5.22, -1.705, 41.428]], "species": ["Tl", "Tl", "Tl", "Tl", "Tl", "Tl", "Tl", "Tl", "Tl", "Tl", "Tl", "Tl", "Tl", "Tl", "Sb", "Sb", "Sb", "Sb", "Sb", "Al", "Al", "Al", "Al", "Al", "Sb", "Sb", "Sb", "Sb", "Sb", "Al", "Al", "Al", "Al", "Al", "Sb", "Sb", "Sb", "Sb", "Sb", "Al", "Al", "Al", "Al", "Al", "Sb", "Sb", "Sb", "Sb", "Sb", "Al", "Al", "Al", "Al", "Al", "Sb", "Sb", "Sb", "Sb", "Sb", "Al", "Al", "Al", "Al", "Al", "Sb", "Sb", "Sb", "Sb", "Sb", "Al", "Al", "Al", "Al", "Al", "Sb", "Sb", "Sb", "Sb", "Sb", "Al", "Al", "Al", "Al", "Al", "Sb", "Sb", "Sb", "Sb", "Sb", "Al", "Al", "Al", "Al", "Al", "Sb", "Sb", "Sb", "Sb", "Sb", "Tl", "Tl", "Tl", "Tl", "Tl", "Tl", "Tl", "Tl", "Tl", "Tl", "Tl", "Tl", "Tl", "Tl", "Tl", "Tl", "Tl", "Tl", "Tl", "Tl", "Tl", "Tl", "Tl", "Tl", "Tl", "Tl", "Tl", "Tl", "Tl", "Tl", "Tl", "Tl"], "cartesian_positions_angstrom": [[-0.395, 3.663, -17.632], [-2.711, 6.224, -17.445], [3.047, 4.795, -17.69], [-5.342, 8.582, -17.402], [-11.192, 10.06, -17.438], [-5.941, 5.314, -17.318], [-8.824, 7.283, -16.734], [-8.095, 10.931, -16.65], [-3.804, 2.733, -16.602], [-2.997, 8.334, -14.686], [-1.498, 4.683, -14.612], [-10.941, 8.794, -14.387], [-6.699, 8.582, -14.342], [2.433, 4.459, -14.512], [-8.736, 10.928, -13.261], [0.022, 2.332, -13.256], [-8.763, 6.387, -13.232], [-0.006, 7.226, -13.173], [-4.393, 5.895, -13.154], [-6.573, 10.919, -11.619], [-10.923, 10.97, -11.627], [-2.136, 2.309, -11.627], [-6.601, 6.432, -11.598], [-2.206, 6.551, -11.597], [2.186, 4.44, -10.104], [-6.557, 8.694, -10.102], [-10.924, 8.758, -10.084], [-2.108, 4.41, -9.99], [-2.257, 8.692, -9.982], [-0.001, 0.015, -8.534], [-8.74, 8.736, -8.531], [-4.366, 4.37, -8.524], [0.062, 4.384, -8.465], [-4.433, 8.729, -8.462], [0.01, 2.18, -6.954], [-8.749, 6.565, -6.955], [-8.739, 10.93, -6.98], [0.012, 6.574, -6.946], [-4.38, 6.537, -6.947], [-6.555, 10.925, -5.408], [-2.185, 6.555, -5.408], [-6.555, 6.555, -5.408], [2.185, 2.185, -5.408], [-2.185, 2.185, -5.408], [-10.925, 8.74, -3.863], [-6.555, 4.37, -3.863], [-6.555, 8.74, -3.863], [2.185, 4.37, -3.863], [-2.185, 4.37, -3.863], [-4.37, 8.74, -2.318], [0.0, 4.37, -2.318], [-4.37, 4.37, -2.318], [-8.74, 8.74, -2.318], [-8.74, 13.11, -2.318], [-8.74, 6.555, -0.772], [0.0, 6.555, -0.772], [-4.37, 6.555, -0.772], [-8.74, 10.925, -0.772], [0.0, 2.185, -0.772], [-2.185, 6.555, 0.772], [2.185, 2.185, 0.772], [-2.185, 2.185, 0.772], [-6.555, 6.555, 0.772], [-6.555, 10.925, 0.772], [-6.555, 4.37, 2.318], [2.185, 4.37, 2.318], [-2.185, 4.37, 2.318], [-6.555, 8.74, 2.318], [-10.925, 8.74, 2.318], [0.0, 4.37, 3.863], [-8.74, 8.74, 3.863], [-8.74, 13.11, 3.863], [-4.37, 4.37, 3.863], [-4.37, 8.74, 3.863], [0.0, 6.555, 5.408], [-8.74, 10.925, 5.408], [0.0, 2.185, 5.408], [-4.37, 6.555, 5.408], [-8.74, 6.555, 5.408], [2.19, 2.253, 6.928], [-6.561, 6.483, 6.937], [-6.554, 10.923, 6.964], [-2.18, 2.184, 6.973], [-2.196, 6.55, 6.97], [-10.872, 8.814, 8.433], [-6.578, 8.669, 8.438], [-2.2, 4.369, 8.53], [2.229, 4.38, 8.557], [-2.235, 8.714, 8.562], [-12.984, 8.813, 10.042], [-0.002, 4.39, 10.074], [-4.4, 4.329, 10.093], [-4.483, 8.685, 10.075], [-8.72, 8.77, 10.034], [-8.039, 10.976, 11.59], [-9.369, 6.563, 11.596], [0.152, 2.214, 11.692], [-4.59, 6.513, 11.704], [0.024, 6.524, 11.741], [-2.298, 8.368, 12.898], [2.364, 4.458, 12.746], [-2.259, 4.382, 12.914], [-6.93, 8.165, 13.047], [-10.47, 9.608, 13.117], [-4.636, 10.07, 14.961], [0.182, 5.57, 15.232], [-7.443, 11.977, 15.317], [-0.548, 1.974, 15.166], [-3.096, 4.152, 16.135], [-2.314, 7.572, 16.105], [2.461, 2.996, 15.853], [-8.367, 8.868, 15.966], [-5.352, 6.383, 15.339], [-9.758, 7.329, 18.398], [-5.891, 8.485, 18.105], [1.243, 1.153, 18.324], [-8.647, 11.01, 18.558], [-0.916, 3.799, 18.45], [2.252, 5.0, 18.388], [-3.617, 6.176, 18.859], [-0.301, 7.238, 18.808], [-7.018, 5.381, 18.52], [-7.928, 8.717, 20.841], [-4.705, 9.663, 21.155], [2.63, 2.513, 21.265], [-7.017, 12.367, 21.287], [0.38, 5.033, 21.215], [-0.615, 1.6, 21.263], [-2.318, 7.345, 21.667], [-2.927, 4.001, 21.432], [-5.666, 6.146, 21.581]]}, "structure_relaxed_in_r2scan": {"lattice_angstrom": [[4.37, 4.37, 0.0], [-13.11, 8.74, 0.0], [5.506, -1.602, 41.283]], "species": ["Tl", "Tl", "Tl", "Tl", "Tl", "Tl", "Tl", "Tl", "Tl", "Tl", "Tl", "Tl", "Tl", "Tl", "Sb", "Sb", "Sb", "Sb", "Sb", "Al", "Al", "Al", "Al", "Al", "Sb", "Sb", "Sb", "Sb", "Sb", "Al", "Al", "Al", "Al", "Al", "Sb", "Sb", "Sb", "Sb", "Sb", "Al", "Al", "Al", "Al", "Al", "Sb", "Sb", "Sb", "Sb", "Sb", "Al", "Al", "Al", "Al", "Al", "Sb", "Sb", "Sb", "Sb", "Sb", "Al", "Al", "Al", "Al", "Al", "Sb", "Sb", "Sb", "Sb", "Sb", "Al", "Al", "Al", "Al", "Al", "Sb", "Sb", "Sb", "Sb", "Sb", "Al", "Al", "Al", "Al", "Al", "Sb", "Sb", "Sb", "Sb", "Sb", "Al", "Al", "Al", "Al", "Al", "Sb", "Sb", "Sb", "Sb", "Sb", "Tl", "Tl", "Tl", "Tl", "Tl", "Tl", "Tl", "Tl", "Tl", "Tl", "Tl", "Tl", "Tl", "Tl", "Tl", "Tl", "Tl", "Tl", "Tl", "Tl", "Tl", "Tl", "Tl", "Tl", "Tl", "Tl", "Tl", "Tl", "Tl", "Tl", "Tl", "Tl"], "cartesian_positions_angstrom": [[-0.315, 3.554, -17.52], [-2.714, 6.222, -17.494], [3.114, 4.71, -17.987], [-5.329, 8.434, -17.429], [-11.069, 10.016, -17.501], [-6.085, 5.27, -17.597], [-9.01, 7.104, -16.613], [-8.101, 10.915, -16.531], [-3.798, 2.709, -16.728], [-2.942, 8.34, -14.746], [-1.484, 4.756, -14.59], [-10.934, 8.824, -14.352], [-6.751, 8.577, -14.394], [2.601, 4.479, -14.667], [-8.75, 10.932, -13.24], [0.019, 2.394, -13.229], [-8.739, 6.334, -13.231], [0.006, 7.278, -13.125], [-4.377, 5.887, -13.127], [-6.558, 10.933, -11.639], [-10.937, 10.98, -11.617], [-2.123, 2.33, -11.591], [-6.586, 6.448, -11.58], [-2.202, 6.566, -11.547], [2.188, 4.446, -10.088], [-6.558, 8.714, -10.099], [-10.92, 8.762, -10.081], [-2.114, 4.422, -9.952], [-2.256, 8.713, -9.955], [0.005, 0.016, -8.533], [-8.741, 8.745, -8.531], [-4.369, 4.379, -8.493], [0.067, 4.386, -8.454], [-4.439, 8.746, -8.457], [0.012, 2.179, -6.95], [-8.75, 6.578, -6.951], [-8.74, 10.934, -6.976], [0.011, 6.574, -6.936], [-4.384, 6.553, -6.938], [-6.555, 10.925, -5.408], [-2.185, 6.555, -5.408], [-6.555, 6.555, -5.408], [2.185, 2.185, -5.408], [-2.185, 2.185, -5.408], [-10.925, 8.74, -3.863], [-6.555, 4.37, -3.863], [-6.555, 8.74, -3.863], [2.185, 4.37, -3.863], [-2.185, 4.37, -3.863], [-4.37, 8.74, -2.318], [0.0, 4.37, -2.318], [-4.37, 4.37, -2.318], [-8.74, 8.74, -2.318], [-8.74, 13.11, -2.318], [-8.74, 6.555, -0.772], [0.0, 6.555, -0.772], [-4.37, 6.555, -0.772], [-8.74, 10.925, -0.772], [0.0, 2.185, -0.772], [-2.185, 6.555, 0.772], [2.185, 2.185, 0.772], [-2.185, 2.185, 0.772], [-6.555, 6.555, 0.772], [-6.555, 10.925, 0.772], [-6.555, 4.37, 2.318], [2.185, 4.37, 2.318], [-2.185, 4.37, 2.318], [-6.555, 8.74, 2.318], [-10.925, 8.74, 2.318], [0.0, 4.37, 3.863], [-8.74, 8.74, 3.863], [-8.74, 13.11, 3.863], [-4.37, 4.37, 3.863], [-4.37, 8.74, 3.863], [0.0, 6.555, 5.408], [-8.74, 10.925, 5.408], [0.0, 2.185, 5.408], [-4.37, 6.555, 5.408], [-8.74, 6.555, 5.408], [2.186, 2.253, 6.927], [-6.561, 6.483, 6.931], [-6.555, 10.928, 6.952], [-2.184, 2.186, 6.975], [-2.193, 6.552, 6.975], [-10.902, 8.813, 8.426], [-6.594, 8.672, 8.414], [-2.206, 4.368, 8.526], [2.205, 4.378, 8.552], [-2.243, 8.722, 8.556], [-13.018, 8.801, 10.044], [-0.017, 4.379, 10.09], [-4.404, 4.338, 10.089], [-4.5, 8.663, 10.053], [-8.739, 8.776, 10.0], [-8.061, 10.958, 11.581], [-9.445, 6.548, 11.55], [0.147, 2.202, 11.713], [-4.605, 6.509, 11.703], [0.005, 6.538, 11.718], [-2.302, 8.248, 13.006], [2.318, 4.472, 12.803], [-2.276, 4.313, 12.95], [-6.969, 8.136, 13.002], [-10.549, 9.464, 13.155], [-4.654, 10.084, 14.966], [0.09, 5.578, 15.191], [-7.412, 12.214, 15.859], [-0.529, 2.075, 15.126], [-3.226, 4.093, 16.218], [-2.426, 7.467, 16.311], [2.505, 2.901, 15.8], [-8.378, 8.934, 15.959], [-5.436, 6.34, 15.365], [-9.639, 7.43, 18.435], [-5.802, 8.659, 17.896], [1.362, 1.357, 18.416], [-8.637, 11.125, 18.66], [-0.924, 3.948, 18.344], [2.386, 5.078, 18.11], [-3.604, 6.242, 18.993], [-0.274, 7.264, 18.854], [-6.819, 5.526, 18.483], [-7.758, 8.745, 20.616], [-4.62, 9.521, 20.9], [2.692, 2.345, 21.416], [-6.968, 12.29, 21.187], [0.556, 4.96, 20.975], [-0.622, 1.603, 21.001], [-2.264, 7.195, 21.842], [-2.914, 3.971, 21.324], [-5.744, 6.017, 21.637]]}}, {"contact_face": "(0001)", "contact_strains_percent": [4.9, 1.0], "area_angstrom2": 57.3, "formula": "Al24Sb28Tl27", "electron_barrier_eV": 1.16, "hole_barrier_eV": 0.41, "interface_energy_J_per_m2": 0.48, "rough_electron_barriers_at_the_semiconductors_upper_and_lower_faces_from_the_field_in_its_middle_eV": [1.1, 1.21], "k_mesh": [4, 4, 1], "largest_force_eV_per_angstrom": 0.054, "relaxation_settled": true, "thickest_mixed_layer_angstrom": 0.0, "contact_atoms": 27, "contact_atoms_over_3.6_angstrom_from_the_semiconductors": 19, "structure_from_the_learned_potential": {"lattice_angstrom": [[4.37, 4.37, 0.0], [-8.74, 4.37, 0.0], [-3.498, -0.015, 42.079]], "species": ["Tl", "Tl", "Tl", "Tl", "Tl", "Tl", "Tl", "Tl", "Tl", "Sb", "Sb", "Sb", "Al", "Al", "Al", "Sb", "Sb", "Sb", "Al", "Al", "Al", "Sb", "Sb", "Sb", "Al", "Al", "Al", "Sb", "Sb", "Sb", "Al", "Al", "Al", "Sb", "Sb", "Sb", "Al", "Al", "Al", "Sb", "Sb", "Sb", "Al", "Al", "Al", "Sb", "Sb", "Sb", "Al", "Al", "Al", "Sb", "Sb", "Sb", "Al", "Al", "Al", "Sb", "Sb", "Sb", "Sb", "Tl", "Tl", "Tl", "Tl", "Tl", "Tl", "Tl", "Tl", "Tl", "Tl", "Tl", "Tl", "Tl", "Tl", "Tl", "Tl", "Tl", "Tl"], "cartesian_positions_angstrom": [[0.91, 3.608, -17.797], [0.024, 0.34, -17.778], [-5.239, 5.74, -17.734], [-2.601, 2.622, -17.582], [-1.747, 6.44, -17.536], [-3.908, 4.378, -15.124], [-0.703, 4.377, -15.102], [-7.114, 4.359, -14.828], [2.575, 4.366, -14.751], [0.0, 2.168, -13.2], [-4.371, 6.586, -13.178], [0.005, 6.556, -13.157], [2.176, 2.192, -11.605], [-2.169, 2.169, -11.61], [-2.189, 6.574, -11.608], [-2.183, 4.372, -10.072], [2.187, 4.37, -10.042], [-6.557, 4.38, -10.047], [-0.009, 4.371, -8.507], [-4.364, 4.37, -8.51], [4.37, 4.37, -8.494], [-4.367, 6.552, -6.954], [-0.0, 2.188, -6.952], [-4.37, 2.186, -6.959], [-2.185, 2.185, -5.408], [-2.185, 6.555, -5.408], [2.185, 2.185, -5.408], [-2.185, 4.37, -3.863], [-6.555, 4.37, -3.863], [2.185, 4.37, -3.863], [-8.74, 4.37, -2.318], [0.0, 4.37, -2.318], [-4.37, 4.37, -2.318], [0.0, 2.185, -0.772], [-4.37, 2.185, -0.772], [-4.37, 6.555, -0.772], [-2.185, 6.555, 0.772], [-6.555, 6.555, 0.772], [-2.185, 2.185, 0.772], [-6.555, 4.37, 2.318], [2.185, 4.37, 2.318], [-2.185, 4.37, 2.318], [0.0, 4.37, 3.863], [-4.37, 4.37, 3.863], [0.0, 0.0, 3.863], [-4.37, 2.185, 5.408], [-4.37, 6.555, 5.408], [0.0, 2.185, 5.408], [-6.555, 6.561, 6.953], [-2.189, 2.173, 6.953], [-2.186, 6.553, 6.951], [-2.16, 4.364, 8.499], [-6.577, 4.37, 8.501], [2.182, 4.366, 8.519], [-4.368, 4.362, 9.992], [-0.007, 0.088, 10.075], [0.002, 4.288, 10.082], [-4.225, 2.184, 11.565], [-4.512, 6.552, 11.548], [-0.01, 2.184, 11.763], [-2.19, 6.552, 13.175], [2.184, 4.37, 13.22], [-2.22, 3.392, 13.713], [-6.526, 5.332, 13.645], [-0.688, 5.532, 16.182], [-3.614, 7.855, 16.223], [-4.389, 4.545, 16.228], [1.677, 2.732, 16.381], [-1.566, 1.758, 16.472], [-5.072, 6.409, 19.084], [-1.643, 7.285, 18.982], [0.911, 4.561, 19.025], [0.281, 1.015, 19.127], [-2.579, 3.8, 18.888], [-3.546, 7.959, 21.857], [-4.545, 4.455, 21.749], [-1.85, 1.837, 21.493], [1.723, 2.752, 21.707], [-1.042, 5.29, 21.604]]}, "structure_relaxed_in_r2scan": {"lattice_angstrom": [[4.37, 4.37, 0.0], [-8.74, 4.37, 0.0], [-3.017, 0.058, 41.991]], "species": ["Tl", "Tl", "Tl", "Tl", "Tl", "Tl", "Tl", "Tl", "Tl", "Sb", "Sb", "Sb", "Al", "Al", "Al", "Sb", "Sb", "Sb", "Al", "Al", "Al", "Sb", "Sb", "Sb", "Al", "Al", "Al", "Sb", "Sb", "Sb", "Al", "Al", "Al", "Sb", "Sb", "Sb", "Al", "Al", "Al", "Sb", "Sb", "Sb", "Al", "Al", "Al", "Sb", "Sb", "Sb", "Al", "Al", "Al", "Sb", "Sb", "Sb", "Al", "Al", "Al", "Sb", "Sb", "Sb", "Sb", "Tl", "Tl", "Tl", "Tl", "Tl", "Tl", "Tl", "Tl", "Tl", "Tl", "Tl", "Tl", "Tl", "Tl", "Tl", "Tl", "Tl", "Tl"], "cartesian_positions_angstrom": [[1.007, 3.722, -17.909], [0.077, 0.371, -17.831], [-5.243, 5.665, -17.805], [-2.608, 2.66, -17.638], [-1.778, 6.488, -17.509], [-3.868, 4.396, -15.105], [-0.689, 4.316, -15.136], [-7.084, 4.385, -14.716], [2.568, 4.404, -14.688], [0.051, 2.194, -13.145], [-4.393, 6.588, -13.156], [0.028, 6.524, -13.166], [2.2, 2.183, -11.547], [-2.159, 2.162, -11.598], [-2.175, 6.555, -11.618], [-2.174, 4.365, -10.064], [2.194, 4.373, -10.016], [-6.544, 4.352, -10.033], [-0.003, 4.37, -8.498], [-4.352, 4.362, -8.504], [4.383, 4.366, -8.487], [-4.368, 6.546, -6.952], [0.002, 2.186, -6.95], [-4.369, 2.183, -6.951], [-2.185, 2.185, -5.408], [-2.185, 6.555, -5.408], [2.185, 2.185, -5.408], [-2.185, 4.37, -3.863], [-6.555, 4.37, -3.863], [2.185, 4.37, -3.863], [-8.74, 4.37, -2.318], [0.0, 4.37, -2.318], [-4.37, 4.37, -2.318], [0.0, 2.185, -0.772], [-4.37, 2.185, -0.772], [-4.37, 6.555, -0.772], [-2.185, 6.555, 0.772], [-6.555, 6.555, 0.772], [-2.185, 2.185, 0.772], [-6.555, 4.37, 2.318], [2.185, 4.37, 2.318], [-2.185, 4.37, 2.318], [0.0, 4.37, 3.863], [-4.37, 4.37, 3.863], [0.0, 0.0, 3.863], [-4.37, 2.185, 5.408], [-4.37, 6.555, 5.408], [0.0, 2.185, 5.408], [-6.556, 6.551, 6.95], [-2.187, 2.173, 6.95], [-2.186, 6.545, 6.951], [-2.173, 4.356, 8.498], [-6.587, 4.363, 8.492], [2.174, 4.361, 8.5], [-4.383, 4.35, 9.992], [-0.022, 0.053, 10.061], [-0.002, 4.281, 10.068], [-4.241, 2.169, 11.555], [-4.555, 6.531, 11.544], [-0.025, 2.16, 11.727], [-2.218, 6.562, 13.145], [2.194, 4.377, 13.301], [-2.238, 3.375, 13.68], [-6.581, 5.362, 13.681], [-0.78, 5.466, 16.18], [-3.616, 7.706, 16.341], [-4.398, 4.4, 16.317], [1.728, 2.546, 16.546], [-1.611, 1.823, 16.525], [-5.062, 6.46, 19.162], [-1.621, 7.497, 19.006], [0.974, 4.704, 18.899], [0.177, 1.138, 19.152], [-2.47, 3.979, 18.909], [-3.528, 7.938, 21.756], [-4.473, 4.459, 21.788], [-1.974, 1.871, 21.399], [1.647, 2.766, 21.571], [-0.954, 5.402, 21.48]]}}], "notes_on_the_results": {"notes": ["in cells 1 and 2 the two interfaces together are rich in the semiconductor's anions, as the search could choose among a face's endings and add atoms; a real contact with fewer to draw on could have another barrier", "the search could add or remove atoms at the chemical potentials given, as if from a reservoir, and the interface energy includes what that gained; had the two crystals been their only source, with pure elements left over, the same cells would give 0.64 J/m², or less if those elements reacted in turn"]}, "run_times": ["structure search with the learned potential PET-MAD, 2 runs (79 to 131 atoms): 431 to 650 s each on 16 vCPUs (AMD EPYC).", "r²SCAN relaxation in our DFT code, 2 runs (79 to 131 atoms): 96 to 564 s each on 16 vCPUs (AMD EPYC, Intel Xeon).", "r²SCAN single point in our DFT code (131 atoms): 770 s on 16 vCPUs (AMD EPYC).", "r²SCAN single point in our DFT code (79 atoms): 115 s on 16 vCPUs (AMD EPYC)."]}